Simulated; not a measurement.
{"formula": "Ca3NiIn3Ge2", "space_group": "P-62m", "property": "orbital make-up of the electronic states", "method": {"name": "r²SCAN, with Löwdin's projections of the states", "program": "our DFT code", "known_error": "In our tests on 61 crystals, our DFT code and VASP agreed within 0.05 eV on a centre and 1 point on a share nine times in ten, but another choice of orbitals often changes a share by 10 to 60% of itself, and typically moves a centre by 0.1 eV, or by 0.3 for an early metal's d and 0.7 for a metal's p."}, "notes": ["Our DFT code projects the states on free atoms' orbitals, made orthogonal by Löwdin's method, and our own script averages over energy, so counts and shares are approximate.", "A shell's centre is the mean energy of the middle 80% of its filled states, over all its element's atoms, and its marks are the means around their 10% and 90% points. Its count includes its share of the bonds, so a formally empty shell has one too.", "Energies are from the Fermi level, and states are counted down to −12 eV, or −17 for In 5s, In 5p, Ge 4s and Ge 4p. A shell may have gaps between its marks, so its centre is a mean and needn't be a level. Weight in a distant band can pull a mark far out, and the centre too.", "Densities of states are of both spins, and are converged to about 5%, except beside narrow peaks and in dips. Those at the Fermi level are averaged over about 0.1 eV, so beside a steep edge they take in its tail.", "The rest of the states lies in shells that aren't named, such as most elements' outer s, or in no orbital, as between the atoms. Most metals' empty p shells aren't projected on, so their neighbours' counts and shares take in part of that weight.", "The empty d shell of Ca is projected on for the shares, and not for the counts.", "The d shell of Ca is wide enough to take in part of the neighbours' states, so its weight at the Fermi level can be too high.", "These states are calculated without spin–orbit coupling, which would split In 5p."], "values": {"filled_shells": {"Ni 3d": {"electrons_per_atom": 9.0, "centre_eV": -1.38, "lower_mark_eV": -2.1, "upper_mark_eV": -0.9}, "In 5s": {"electrons_per_atom": 1.2, "centre_eV": -5.62, "lower_mark_eV": -8.8, "upper_mark_eV": -1.9}, "In 5p": {"electrons_per_atom": 2.4, "centre_eV": -2.78, "lower_mark_eV": -7.6, "upper_mark_eV": -0.5}, "Ge 4s": {"electrons_per_atom": 1.5, "centre_eV": -8.13, "lower_mark_eV": -9.4, "upper_mark_eV": -3.7}, "Ge 4p": {"electrons_per_atom": 3.6, "centre_eV": -1.95, "lower_mark_eV": -5.1, "upper_mark_eV": -0.5}}, "states_at_the_fermi_level_per_eV_per_atom": 0.25, "mean_states_per_eV_per_atom_in_ranges_from_the_fermi_level": {"−1.5 to 0 eV": 0.91, "−0.3 to 0 eV": 0.37, "0 to 0.3 eV": 0.21, "0 to 1.5 eV": 0.28}, "shares_at_the_fermi_level_percent": {"In 5p": 32, "Ge 4p": 25, "Ca 3d": 23, "Ni 3d": 7, "In 5s": 6, "the rest": 6}, "states_at_the_fermi_level_per_eV_per_atom_of_its_element": {"Ca 3d": 0.17, "Ni 3d": 0.16, "In 5s": 0.042, "In 5p": 0.24, "Ge 4s": 0.005, "Ge 4p": 0.28}}, "structure": {"cell": {"a": 7.332, "c": 4.322}, "sites": [["Ca", "3f", 0.4133, 0, 0], ["Ni", "1a", 0, 0, 0], ["In", "3g", 0.7601, 0, 0.5], ["Ge", "2d", "1/3", "2/3", 0.5]], "relaxed_in": "r²SCAN", "starting_structure": "a calculated one from the Alexandria database"}, "ground_state": {"method": "r²SCAN", "program": "our DFT code", "energy_above_hull_meV_per_atom": 48, "magnetic_order": "none"}, "notes_on_the_results": {"notes": ["Within 1.5 eV of the Fermi level the density of states, per eV and atom and averaged over about 0.1 eV, is highest (1.81) at −1.20 eV. It stays above half of that from −1.68 to −0.98 eV, which reaches beyond those 1.5 eV. Within 1.5 eV of the Fermi level it is lowest (0.19) at +0.60 eV."]}, "run_times": {"this_property": ["Our DFT code, r²SCAN single point with density of states, 2 runs (9 atoms, 288 k-points, 1,815-point k-mesh for the density of states): 20 to 22 s each on 16 vCPUs (AMD EPYC).", "Of these, the runs added for the analysis of the shells (methods run: r²SCAN) used 5.9 vCPU-minutes.", "Of these, the runs added for the analysis of the Fermi level (methods run: r²SCAN) used 5.3 vCPU-minutes.", "A calculation may also rest on runs that weren't added for it."]}}